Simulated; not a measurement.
{"formula": "La2Au3ZnGa4", "space_group": "P-4m2", "property": "plasma frequency and Fermi velocity", "method": {"name": "r²SCAN", "program": "The DFT code and BoltzTraP2 26.3.1", "known_error": "In our tests on 28 metals, its plasma frequencies missed the measured ones by 13% in the median and were mostly too high, most of all in the magnets Fe and FeSn, at 1.7 and 2.6 times the measured."}, "notes": ["BoltzTraP2 interpolated the bands from 252 irreducible k-points. The sums over the Fermi surface are at 300 K, without spin–orbit coupling. The plasma frequency is Drude's, unscreened. All electrons are taken to have one mean free path λ, which isn't calculated. Correlations that make electrons heavier are left out."], "structure": {"cell": {"a": 4.4, "c": 10.611}, "sites": [["La", "2g", 0, 0.5, 0.248], ["Au", "1a", 0, 0, 0], ["Au", "2g", 0, 0.5, 0.6303], ["Zn", "1b", 0.5, 0.5, 0], ["Ga", "1c", 0.5, 0.5, 0.5], ["Ga", "1d", 0, 0, 0.5], ["Ga", "2g", 0, 0.5, 0.8691]], "relaxed_in": "r²SCAN", "starting_structure": "a calculated one from the Alexandria database"}, "values": {"plasma_frequency_eV": 4.89, "rms_fermi_velocity_1e5_m_per_s": 6.81, "resistivity_times_mean_free_path_1e-16_ohm_m2": 14.5, "lowest_plasma_frequency_eV": 3.99, "highest_plasma_frequency_eV": 5.29, "resistivity_times_mean_free_path_along_best_axis_1e-16_ohm_m2": 12.5, "resistivity_times_mean_free_path_along_worst_axis_1e-16_ohm_m2": 21.3}, "ground_state": {"method": "r²SCAN", "program": "dft", "energy_above_hull_meV_per_atom": 0, "magnetic_order": "none"}, "notes_on_the_results": {"notes": ["The plasma frequency is 5.29 eV in the ab plane and 3.99 along c, with a root mean square of 4.89. On their own k-mesh, these sums have 0.41 states per eV and atom at the Fermi level.", "The resistivity times λ is 12.5 × 10⁻¹⁶ Ω m² in the ab plane and 21.3 along c, with a harmonic mean of 14.5."]}, "run_times": {"this_property": ["r²SCAN single point with band energies (10 atoms, 256 k-points, bands at 50 k-points): 34 s on 4 vCPUs (AMD EPYC).", "r²SCAN single point with band energies, 4 runs (10 atoms, 256 k-points): from 15 s (bands at 105 k-points) to 41 s (bands at 320 k-points) on 16 vCPUs (AMD EPYC), summing to 1.8 min.", "BoltzTraP2, band interpolation and Boltzmann transport, 3 runs (10 atoms, 6 bands): from 6 s (50 irreducible k-points) to 7 s (252 irreducible k-points) on 4 vCPUs (Intel Xeon), summing to 19 s.", "Together these used 33 vCPU-minutes."]}}